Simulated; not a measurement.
{"formula": "Au2InSn2", "space_group": "P2_1/m", "property": "orbital make-up of the electronic states", "method": {"name": "r²SCAN, with Löwdin's projections of the states", "program": "our DFT code", "known_error": "In our tests on 61 crystals, our DFT code and VASP agreed within 0.05 eV on a centre and 1 point on a share nine times in ten, but another choice of orbitals often changes a share by 10 to 60% of itself, and typically moves a centre by 0.1 eV, or by 0.3 for an early metal's d and 0.7 for a metal's p."}, "notes": ["Our DFT code projects the states on free atoms' orbitals, made orthogonal by Löwdin's method, and our own script averages over energy, so counts and shares are approximate.", "A shell's centre is the mean energy of the middle 80% of its filled states, over all its element's atoms, and its marks are the means around their 10% and 90% points. Its count includes its share of the bonds, so a formally empty shell has one too.", "Energies are from the Fermi level, and states are counted down to −12 eV, or −17 for In 5s, In 5p, Sn 5s and Sn 5p. A shell may have gaps between its marks, so its centre is a mean and needn't be a level. Weight in a distant band can pull a mark far out, and the centre too.", "Densities of states are of both spins, and are converged to about 5%, except beside narrow peaks and in dips. Those at the Fermi level are averaged over about 0.1 eV, so beside a steep edge they take in its tail.", "The rest of the states lies in shells that aren't named, such as most elements' outer s, or in no orbital, as between the atoms. Most metals' empty p shells aren't projected on, so their neighbours' counts and shares take in part of that weight.", "These states are calculated without spin–orbit coupling, which would split Au 5d, In 5p and Sn 5p."], "values": {"filled_shells": {"Au 5d": {"electrons_per_atom": 9.6, "centre_eV": -5.14, "lower_mark_eV": -6.3, "upper_mark_eV": -3.8}, "In 5s": {"electrons_per_atom": 1.4, "centre_eV": -5.18, "lower_mark_eV": -8.3, "upper_mark_eV": -1.0}, "In 5p": {"electrons_per_atom": 2.0, "centre_eV": -3.76, "lower_mark_eV": -8.4, "upper_mark_eV": -0.5}, "Sn 5s": {"electrons_per_atom": 1.7, "centre_eV": -6.81, "lower_mark_eV": -9.7, "upper_mark_eV": -1.8}, "Sn 5p": {"electrons_per_atom": 2.4, "centre_eV": -3.4, "lower_mark_eV": -7.6, "upper_mark_eV": -0.5}}, "states_at_the_fermi_level_per_eV_per_atom": 0.41, "mean_states_per_eV_per_atom_in_ranges_from_the_fermi_level": {"−1.5 to 0 eV": 0.4, "−0.3 to 0 eV": 0.36, "0 to 0.3 eV": 0.38, "0 to 1.5 eV": 0.41}, "shares_at_the_fermi_level_percent": {"Sn 5p": 46, "In 5p": 20, "Au 5d": 8, "Sn 5s": 8, "In 5s": 6, "the rest": 11}, "states_at_the_fermi_level_per_eV_per_atom_of_its_element": {"Au 5d": 0.087, "In 5s": 0.12, "In 5p": 0.42, "Sn 5s": 0.085, "Sn 5p": 0.47}}, "structure": {"cell": {"a": 5.415, "b": 4.032, "c": 11.056, "beta": 101.92}, "sites": [["Au", "2e", 0.0353, 0.25, 0.1828], ["Au", "2e", 0.3593, 0.25, 0.5544], ["In", "2e", 0.8979, 0.25, 0.6258], ["Sn", "2e", 0.2509, 0.25, 0.9702], ["Sn", "2e", 0.568, 0.25, 0.2669]], "relaxed_in": "r²SCAN", "starting_structure": "a calculated one from the Alexandria database"}, "ground_state": {"method": "r²SCAN", "program": "our DFT code", "energy_above_hull_meV_per_atom": 65, "magnetic_order": "none"}, "notes_on_the_results": {"notes": ["Within 1.5 eV of the Fermi level the density of states, per eV and atom and averaged over about 0.1 eV, is highest (0.45) at the upper end of that range. Within 1.5 eV of the Fermi level it is lowest (0.35) at −0.20 eV."]}, "run_times": {"this_property": ["Our DFT code, r²SCAN single point with density of states (10 atoms, 252 k-points, 1,248-point k-mesh for the density of states): 77 s on 16 vCPUs (Intel Xeon)."]}}